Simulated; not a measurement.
{"material": "amorphous SiO₂/largely crystalline HfO₂ with an oxide layer of 75% Ga and 25% Tl", "family": "dipole layers between amorphous silica and largely crystalline hafnia", "design": {"dopant": "Tl", "codopant": "Ga", "share": 75}, "added_cations_1e14_per_cm2": {"Ga": 5.44, "Tl": 1.81}, "method": "Learned potentials made this structure. NEP89 quenched the two films, and PET-MAD relaxed them, and then, with every mass set to 25 u, melted the middle of the stack at 5000 K, held it at 3200 K for 4.5 ps, cooled it to 1400 K in 9 ps and then to 100 K, and relaxed it. r²SCAN at 500 eV (PAW, Γ point, dipole correction) then relaxed it for up to 12 steps, towards 0.12 eV/Å. Atoms tagged 0 stayed where the potentials put them, and those tagged 2 moved as one body. The undoped stacks' and crystalline oxides' values were calculated beforehand in the DFT code, with the same PAW files. A threshold shift is the vacuum step of a blank, which is the same stack with a layer of HfO₂, less this stack's.", "check_against_measurements": "This method missed its check: for six elements, differences between mean shifts were 0.32 V off, where 0.25 was allowed and predicting no change gives 0.44. That supports a large change's direction, and not its size. The other quantities are unchecked. No measured shift was compared for Ga. No measured shift was compared for Tl.", "limits": "There is no silicon channel, gate metal or fixed charge, and the layer was put at the interface by hand. The potentials have no explicit long-range electrostatics. PET-MAD's energies favour large dipoles more than r²SCAN's do, so it probably exaggerates differences between layers. The slab's free faces can set its gap. The melt's height is fixed by an assumed volume for each oxide, which the added thickness mostly repeats.", "note": "This is one small glass. Its step scatters from glass to glass by 0.6 to 1.2 V, depending on the layer, so only the mean of many is a prediction. A state's shares are as the DFT code divides it among the atoms, and another division would give other shares.", "zero_of_the_shifts": "The blank only adds HfO₂ to HfO₂, which should shift nothing, yet its vacuum step lies 0.26 ± 0.05 V from that of the stack with no layer, for an unknown cause. So the zero of these shifts is unsure by about that much, and those from the blank were mostly more negative than the measured ones.", "threshold_shift_of_all_cells_V": {"mean": -0.435, "standard_error": 0.077, "cells": 125, "mean_from_the_stack_with_no_layer": -0.174}, "r2SCAN": {"vacuum_step_hafnia_less_silica_eV": -1.876, "slab_gap_eV": 3.864, "highest_filled_state_shares": {"Si": 0.01, "O": 0.75, "Hf": 0.03, "Ga": 0.02, "Tl": 0.19}, "lowest_empty_state_shares": {"Si": 0.0, "O": 0.44, "Hf": 0.42, "Ga": 0.11, "Tl": 0.03}, "threshold_shift_V": 0.097, "largest_force_left_eV_per_angstrom": 0.084, "dopants": {"Ga": {"effective_coordination_number": 3.91, "oxygen_bond_angstrom": 1.867, "share_of_its_oxygens_on_Si": 0.14, "share_of_its_oxygens_on_Hf": 0.86}, "Tl": {"effective_coordination_number": 6.11, "oxygen_bond_angstrom": 2.94, "share_of_its_oxygens_on_Si": 0.5, "share_of_its_oxygens_on_Hf": 0.58}}, "Si_O_Si_bridges": 44, "oxygens_on_one_Si": 8, "O_O_bonds": 0}, "structure_from_the_learned_potentials": {"cell_angstrom": [10.5, 10.5, 29.0], "elements": "Si O O Si O O O O O O O O O O Si O O O O Si O Si O Si O O O Si O O Si O Si Si O O O O O Si O O Si Si Si Si Si O O O O O O Si Si O O O Si Si Si Si O O O O O O Si Si O O O O O Hf O O Hf Hf O O O Hf Hf O Hf O Hf O O Hf O O O O O O O O O O Hf Hf O Hf O Hf Hf Hf O O Hf O O O O O O O O Hf O O O O O O Hf O O Hf O Hf Hf O Hf O Hf Hf Hf O O O Ga O O Ga Ga O Ga Tl Ga O O Tl O O Ga O O O", "tags": "011000001100101101111111010100100110011011101011111001101100001100000110122221121212221222111222221221211121111121112211121121211222111122212122111111111111111111", "positions_angstrom": [[5.218, 5.362, 8.149], [1.278, 6.289, 11.945], [7.99, 3.919, 9.405], [4.324, 3.213, 6.26], [1.137, 1.319, 6.076], [6.629, 0.207, 6.279], [0.399, 10.289, 8.23], [4.559, 6.758, 7.59], [2.18, 4.624, 10.151], [1.854, 1.058, 12.698], [2.836, 3.386, 5.618], [2.194, 7.564, 6.806], [0.85, 8.084, 10.03], [7.838, 1.337, 8.396], [1.534, 3.29, 9.481], [9.677, 5.963, 10.256], [4.456, 1.588, 6.389], [9.131, 9.361, 10.005], [5.972, 6.732, 11.859], [8.591, 1.532, 12.389], [5.275, 5.377, 9.752], [4.388, 9.806, 9.61], [3.479, 0.056, 10.701], [5.823, 2.502, 11.791], [0.028, 6.51, 5.658], [9.173, 0.005, 12.514], [10.154, 7.907, 7.811], [0.159, 7.008, 11.053], [5.563, 3.87, 5.384], [4.366, 4.037, 7.683], [9.253, 4.974, 16.204], [4.326, 9.26, 6.438], [7.028, 4.199, 6.086], [9.4, 4.714, 9.234], [9.843, 7.946, 12.106], [3.38, 8.829, 8.802], [7.637, 2.713, 6.294], [5.375, 8.917, 10.521], [4.287, 2.058, 12.101], [1.472, 2.885, 6.355], [3.747, 5.44, 11.998], [7.422, 8.811, 11.995], [5.903, 8.34, 11.945], [0.607, 7.782, 6.488], [2.23, 4.986, 11.755], [0.201, 0.11, 6.609], [8.903, 9.185, 11.625], [5.971, 4.098, 12.002], [7.619, 4.682, 16.496], [6.958, 1.734, 12.715], [5.192, 8.861, 13.298], [1.792, 2.91, 7.946], [9.182, 0.542, 6.298], [5.237, 5.405, 11.381], [7.699, 2.328, 9.658], [9.522, 5.233, 7.707], [6.182, 2.187, 10.236], [2.102, 2.105, 10.369], [10.381, 8.952, 9.043], [7.81, 1.194, 6.794], [5.103, 0.162, 6.83], [3.623, 8.076, 7.377], [10.449, 3.536, 9.56], [8.713, 1.84, 10.806], [5.194, 0.178, 8.438], [0.514, 9.245, 5.774], [6.644, 5.122, 7.381], [0.252, 3.848, 5.882], [9.777, 5.136, 6.12], [2.914, 1.322, 11.517], [1.723, 3.88, 12.812], [8.309, 4.967, 5.398], [1.949, 2.199, 17.902], [5.5, 8.507, 21.791], [5.502, 5.788, 21.607], [2.004, 7.042, 23.188], [2.003, 5.789, 21.607], [7.087, 1.909, 19.533], [9.013, 6.16, 19.51], [5.498, 1.787, 23.18], [7.344, 9.924, 19.952], [3.748, 0.494, 23.545], [3.627, 9.896, 19.837], [7.249, 9.625, 22.077], [0.251, 4.38, 22.094], [1.998, 3.262, 21.798], [3.821, 8.642, 18.005], [7.247, 2.934, 23.614], [8.997, 1.787, 23.183], [9.0, 3.265, 21.801], [8.945, 7.686, 17.911], [0.972, 2.413, 13.929], [9.042, 2.518, 18.032], [7.249, 8.189, 23.61], [1.994, 0.539, 21.593], [9.004, 5.793, 21.613], [8.997, 0.54, 21.594], [2.002, 8.509, 21.79], [1.986, 10.131, 17.719], [0.248, 2.934, 23.616], [5.498, 0.536, 21.593], [7.25, 8.655, 15.96], [3.75, 4.377, 22.087], [1.938, 0.808, 19.538], [0.22, 4.668, 19.977], [5.576, 5.999, 19.489], [3.752, 8.191, 23.609], [2.09, 6.141, 19.481], [6.915, 3.162, 17.893], [0.364, 3.538, 18.286], [0.272, 7.206, 19.663], [3.576, 1.962, 19.9], [5.501, 7.041, 23.189], [3.88, 7.188, 19.549], [2.026, 7.57, 17.926], [0.013, 1.106, 15.64], [7.247, 0.492, 23.549], [3.754, 5.746, 23.562], [2.175, 4.651, 18.124], [7.226, 1.856, 16.352], [3.88, 4.678, 19.986], [3.751, 9.625, 22.073], [7.332, 4.676, 19.705], [9.279, 6.258, 15.247], [7.251, 5.746, 23.567], [4.068, 8.795, 16.021], [9.001, 8.512, 21.799], [0.25, 1.982, 19.748], [8.937, 0.958, 19.543], [5.501, 3.261, 21.795], [0.258, 5.746, 23.57], [1.997, 1.787, 23.181], [5.386, 4.74, 17.8], [5.298, 0.858, 19.502], [7.201, 8.78, 18.257], [9.687, 5.242, 17.793], [0.252, 9.627, 22.075], [0.246, 0.492, 23.55], [9.003, 7.044, 23.195], [0.327, 8.666, 18.13], [7.25, 4.379, 22.092], [0.237, 9.923, 19.831], [3.748, 2.935, 23.61], [0.255, 8.19, 23.609], [3.604, 3.398, 18.58], [5.579, 6.416, 14.903], [0.039, 8.743, 16.104], [6.054, 5.819, 16.459], [8.919, 1.265, 16.488], [7.251, 7.258, 19.726], [1.678, 1.0, 16.473], [1.852, 8.535, 14.272], [5.524, 8.235, 15.01], [10.307, 3.781, 15.927], [5.04, 2.293, 17.962], [5.056, 0.994, 15.067], [2.5, 1.878, 15.167], [5.494, 9.957, 18.062], [8.945, 7.925, 15.861], [9.545, 2.406, 13.312], [8.87, 10.339, 17.825], [5.697, 7.315, 17.754]]}, "structure_after_r2SCAN": {"cell_angstrom": [10.5, 10.5, 29.0], "elements": "Si O O Si O O O O O O O O O O Si O O O O Si O Si O Si O O O Si O O Si O Si Si O O O O O Si O O Si Si Si Si Si O O O O O O Si Si O O O Si Si Si Si O O O O O O Si Si O O O O O Hf O O Hf Hf O O O Hf Hf O Hf O Hf O O Hf O O O O O O O O O O Hf Hf O Hf O Hf Hf Hf O O Hf O O O O O O O O Hf O O O O O O Hf O O Hf O Hf Hf O Hf O Hf Hf Hf O O O Ga O O Ga Ga O Ga Tl Ga O O Tl O O Ga O O O", "tags": "011000001100101101111111010100100110011011101011111001101100001100000110122221121212221222111222221221211121111121112211121121211222111122212122111111111111111111", "positions_angstrom": [[5.218, 5.362, 8.149], [1.346, 6.331, 11.899], [8.084, 3.909, 9.42], [4.324, 3.213, 6.26], [1.137, 1.319, 6.076], [6.629, 0.207, 6.279], [0.399, 10.289, 8.23], [4.559, 6.758, 7.59], [2.345, 4.711, 10.076], [1.912, 1.058, 12.573], [2.836, 3.386, 5.618], [2.194, 7.564, 6.806], [0.867, 8.121, 10.04], [7.838, 1.337, 8.396], [1.666, 3.353, 9.477], [9.703, 6.005, 10.247], [4.456, 1.588, 6.389], [9.144, 9.37, 10.012], [6.268, 6.712, 11.701], [8.733, 1.569, 12.356], [5.327, 5.335, 9.738], [4.432, 9.776, 9.582], [3.602, 0.012, 10.736], [5.924, 2.518, 11.802], [0.028, 6.51, 5.658], [9.29, 0.036, 12.53], [10.154, 7.907, 7.811], [0.182, 7.034, 11.053], [5.563, 3.87, 5.384], [4.366, 4.037, 7.683], [9.635, 4.85, 15.844], [4.326, 9.26, 6.438], [7.028, 4.199, 6.086], [9.476, 4.728, 9.245], [9.845, 7.95, 12.119], [3.38, 8.829, 8.802], [7.637, 2.713, 6.294], [5.469, 8.821, 10.362], [4.419, 2.009, 12.13], [1.472, 2.885, 6.355], [3.871, 5.661, 11.946], [7.447, 8.976, 11.991], [6.018, 8.304, 11.785], [0.607, 7.782, 6.488], [2.383, 5.095, 11.674], [0.201, 0.11, 6.609], [8.96, 9.232, 11.634], [6.001, 4.116, 12.026], [8.015, 4.517, 16.122], [7.106, 1.798, 12.707], [5.198, 8.725, 13.108], [1.792, 2.91, 7.946], [9.182, 0.542, 6.298], [5.365, 5.441, 11.352], [7.77, 2.326, 9.655], [9.522, 5.233, 7.707], [6.263, 2.209, 10.25], [2.364, 2.185, 10.302], [10.381, 8.952, 9.043], [7.81, 1.194, 6.794], [5.103, 0.162, 6.83], [3.623, 8.076, 7.377], [10.583, 3.621, 9.645], [8.814, 1.805, 10.761], [5.194, 0.178, 8.438], [0.514, 9.245, 5.774], [6.644, 5.122, 7.381], [0.252, 3.848, 5.882], [9.777, 5.136, 6.12], [3.048, 1.33, 11.48], [1.941, 3.934, 12.692], [8.309, 4.967, 5.398], [2.324, 2.041, 17.586], [5.879, 8.356, 21.426], [5.88, 5.637, 21.241], [2.383, 6.891, 22.823], [2.382, 5.638, 21.241], [7.46, 1.754, 19.165], [9.372, 6.017, 19.143], [5.877, 1.636, 22.814], [7.733, 9.771, 19.595], [4.128, 0.343, 23.179], [3.994, 9.74, 19.486], [7.628, 9.474, 21.711], [0.63, 4.228, 21.729], [2.377, 3.111, 21.432], [4.178, 8.479, 17.692], [7.626, 2.783, 23.249], [9.376, 1.636, 22.817], [9.379, 3.114, 21.436], [9.299, 7.518, 17.538], [1.156, 2.498, 13.835], [9.416, 2.36, 17.664], [7.628, 8.038, 23.245], [2.373, 0.387, 21.228], [9.383, 5.642, 21.247], [9.376, 0.389, 21.228], [2.381, 8.358, 21.425], [2.347, 9.979, 17.365], [0.627, 2.782, 23.25], [5.878, 0.385, 21.227], [7.595, 8.515, 15.602], [4.129, 4.226, 21.721], [2.305, 0.647, 19.185], [0.605, 4.523, 19.616], [5.948, 5.839, 19.12], [4.131, 8.039, 23.244], [2.437, 5.987, 19.118], [7.288, 3.012, 17.533], [0.732, 3.373, 17.954], [0.623, 7.059, 19.301], [3.951, 1.8, 19.562], [5.88, 6.89, 22.824], [4.247, 7.012, 19.205], [2.389, 7.41, 17.588], [0.374, 0.996, 15.369], [7.626, 0.341, 23.184], [4.132, 5.594, 23.196], [2.54, 4.49, 17.773], [7.579, 1.702, 16.004], [4.268, 4.504, 19.618], [4.13, 9.474, 21.707], [7.714, 4.519, 19.343], [9.637, 6.126, 14.887], [7.63, 5.594, 23.201], [4.383, 8.654, 15.734], [9.38, 8.36, 21.433], [0.615, 1.835, 19.405], [9.307, 0.799, 19.186], [5.88, 3.11, 21.43], [0.637, 5.595, 23.204], [2.376, 1.636, 22.816], [5.793, 4.589, 17.43], [5.675, 0.71, 19.148], [7.566, 8.621, 17.895], [10.068, 5.081, 17.433], [0.631, 9.476, 21.709], [0.624, 0.341, 23.184], [9.382, 6.893, 22.83], [0.691, 8.506, 17.748], [7.629, 4.228, 21.726], [0.603, 9.774, 19.46], [4.127, 2.784, 23.245], [0.634, 8.039, 23.243], [3.954, 3.228, 18.229], [5.958, 6.295, 14.558], [0.389, 8.616, 15.749], [6.457, 5.665, 16.09], [9.253, 1.068, 16.147], [7.61, 7.106, 19.372], [2.067, 0.854, 16.127], [2.307, 8.7, 13.751], [5.824, 8.096, 14.741], [10.738, 3.695, 15.544], [5.402, 2.15, 17.611], [5.351, 0.894, 14.886], [2.816, 1.911, 14.914], [5.865, 9.803, 17.727], [9.306, 7.804, 15.466], [9.71, 2.471, 13.225], [9.217, 10.171, 17.471], [6.061, 7.158, 17.395]]}, "run_times": ["melt and quench of 2 cells with the learned potential PET-MAD, 64 runs (162 atoms): 3,101 to 7,456 s each on 4 vCPUs (AMD EPYC, Intel Xeon).", "r²SCAN relaxation, 126 runs (162 atoms): 112 to 1,014 s each on 16 vCPUs (AMD EPYC, Intel Xeon).", "HSE06 single point, 4 runs (162 atoms): 435 to 557 s each on 16 vCPUs (AMD EPYC)."]}